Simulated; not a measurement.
{"formula": "Cs5SbO4F2", "space_group": "Amm2", "property": "band gap", "method": {"name": "HSE06, without phonons or spin–orbit coupling, but for the values that name the coupling", "program": "dft", "known_error": "In our tests on crystals other than halides to which it gave 4 to 6 eV, HSE06 missed 14 measured band gaps by 0.4 eV on average, nearly always too narrow, and 28 edges of absorption by as much, either way."}, "notes": ["The change that spin–orbit coupling makes to the gap is from HSE06 made self-consistent with it."], "values": {"band_gap_eV": 4.68, "gap_type": "direct", "valence_top_at": "Γ", "conduction_bottom_at": "Γ", "least_direct_gap_eV": 4.68, "band_gap_with_spin_orbit_eV": 4.67, "least_direct_gap_with_spin_orbit_eV": 4.67}, "structure": {"cell": {"a": 8.409, "b": 10.667, "c": 6.919}, "sites": [["Cs", "2a", 0, 0, 0], ["Cs", "8f", 0.2625, 0.1796, 0.4953], ["Sb", "2b", 0.5, 0, -0.0006], ["O", "4c", 0.3178, 0, 0.1589], ["O", "4e", 0.5, 0.1426, 0.8371], ["F", "4d", 0, 0.2262, 0.7547]], "relaxed_in": "r²SCAN+rVV10", "starting_structure": "a calculated one from the Alexandria database"}, "ground_state": {"method": "r²SCAN+rVV10", "program": "dft", "energy_above_hull_meV_per_atom": 30, "band_gap_eV": 3.55, "band_gap_with_spin_orbit_eV": 3.54, "magnetic_order": "none"}, "run_times": {"this_property": ["HSE06 single point with band energies (12 atoms, 3×3×3 k-mesh, bands at 5 k-points): 17 s on 16 vCPUs (Intel Xeon).", "HSE06 single point (12 atoms, 16 k-points): 11 s on 16 vCPUs (Intel Xeon).", "HSE06+SOC single point (12 atoms, 16 k-points): 34 s on 16 vCPUs (AMD EPYC).", "Together these used 17 vCPU-minutes."]}}